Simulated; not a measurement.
{"formula": "InGeTe3", "space_group": "P2_1/m", "property": "optical response and colour of a metal", "method": {"name": "r²SCAN+rVV10", "program": "dft", "known_error": "In our tests on 21 metals, its reflectance near 633 nm missed the measured one by 4 percentage points in the median, but by 19 to 28 in copper, TiN and AuAl₂, and in an earlier test by 38 in VN."}, "notes": ["The spectrum is that of independent particles, without local fields or spin–orbit coupling. The free electrons' damping isn't calculated, but taken as 0.1 eV. The transitions between bands are smeared by 0.1 eV, and their lifetimes, which would smooth peaks and dips, are left out.", "A reflectance is a flat surface's at normal incidence, and the colour is that of its mirror reflection in daylight. They and ε are means over polarisations. The film is free-standing and has that mean ε, and the sunlight is AM1.5G. The sphere is far smaller than the wavelength, and a value for a range is a mean over photon energy.", "The lowest plasmon is taken as the first energy at which ε₁ rises through zero with an ε₂ under 2, or under 5 if that zero is sharp. The strongest peak of energy loss can lie far higher. Over 8 eV ε₁ often grazes zero, so the plasmon can be many eV wide, and another zero could have counted. Its energy hasn't been tested against measurement."], "values": {"unscreened_plasma_energy_of_free_electrons_eV": 2.29, "least_unscreened_plasma_energy_over_polarisations_eV": 1.54, "polarisation_of_plasmon_and_onset": "in the direction in which the crystal conducts best", "lowest_plasmon_eV": 15.58, "interband_onset_eV": null, "reflectance_percent": {"450 nm": 46, "550 nm": 46, "633 nm": 44, "650 nm": 44}, "permittivity_at_633_nm": {"ε1": 10, "ε2": 15}, "interband_ε2": {"0.5 eV": 19, "0.75 eV": 15, "1 eV": 15, "1.25 eV": 15, "1.5 eV": 12, "2 eV": 15, "3 eV": 16, "5 eV": 8.7}, "colour_CIELAB": {"L*": 73, "a*": 0, "b*": -1, "C*": 1}, "sunlight_absorbed_by_an_opaque_piece_percent": 55, "daylight_through_a_10_nm_film_percent": 28, "width_of_hyperbolic_range_eV": 0.0, "absorption_of_a_small_sphere_in_water_um2_per_um3": {"400 to 700 nm": 11, "700 to 1350 nm": 4.5}, "mean_interband_ε2_from_800_to_2500_nm": 15}, "structure": {"cell": {"a": 5.653, "b": 4.275, "c": 12.799, "beta": 93.37}, "sites": [["In", "2e", 0.0258, 0.25, 0.3803], ["Ge", "2e", 0.7533, 0.25, 0.9431], ["Te", "2e", 0.2368, 0.25, 0.907], ["Te", "2e", 0.2875, 0.25, 0.5827], ["Te", "2e", 0.3155, 0.25, 0.2147]], "relaxed_in": "r²SCAN+rVV10", "starting_structure": "a calculated one from the Alexandria database"}, "ground_state": {"method": "r²SCAN+rVV10", "program": "dft", "energy_above_hull_meV_per_atom": 109, "magnetic_order": "none"}, "notes_on_the_results": {"notes": ["The free electrons' plasma energy is 2.29 eV (3.0 nearly perpendicular to the bc plane, 2.0 along b and 1.5 at 3° from c). The plasmon is given for light polarised in the direction in which the crystal conducts best. That polarisation's ε₁ first rises through zero at 0.76 eV, but with an ε₂ of 27 that is too damped to count as a plasmon. The lowest zero that is sharp, or has little loss, is the plasmon at 15.58 eV.", "Up to 8 eV, the mean ε₂ of the transitions between bands has a local peak of 16 at 2.1 eV. For light polarised in the direction in which the crystal conducts best, the ε₂ of the transitions between bands is already over 1 at 0.3 eV, the lowest energy that is looked at, so no onset is given. A clear window, in which it stays under 1 just above the plasmon, is looked for only where the plasmon lies under 5 eV.", "At 633 nm, by axis, ε is 4.9 + 18i nearly perpendicular to the bc plane, 11 + 10i along b and 16 + 17i at 7° from c. Depending on the polarisation, the reflectance runs from 37 to 48%, a contrast of 10 points by the unrounded values.", "The absorption of a small sphere of it in water has no strong, clear peak between 0.5 and 5 eV, but rises to 59 μm² per μm³ by 5 eV. The sphere's plasmon needs ε₁ near −3.5 and a small ε₂.", "From 3.58 eV to 4.91 eV, ε₁ is negative for one polarisation and positive for another, and that is the widest of several such stretches. But to count as hyperbolic it has to be larger in size than ε₂ in both, and no such range is 0.05 eV wide. Within that stretch it comes nearest at 4.16 eV, where ε is −2.2 + 13i at 42° from c and 1.6 + 9.9i at 45° from a.", "The remaining notes are on the crystal's structure and ground state.", "The crystal lies 109 meV per atom above another structure of this formula, one built by analogy with a form of InSiTe₃, in space group P-31m."]}, "run_times": {"this_property": ["r²SCAN+rVV10 single point with independent-particle optics (10 atoms, 216 k-points, 84 empty bands): 22 min on 16 vCPUs (AMD EPYC)."]}}